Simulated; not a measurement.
{"title": "On SnF₄(001), one Sn atom takes 1 H in exchange for the surface's halide", "sort": "ligand exchange", "process": "A model of a step in thermal atomic layer etching. Materials and reagents are varied systematically, so this pair needn't be a known or workable etch.", "surface": "SnF₄(001). The reacting atom is one of the top Sn atoms, chosen for its low coordination. It starts with 6 F as neighbours, of which 2 F are terminal.", "notation": "Each energy is that of its equation's right side less the left, so it's negative where energy is released. What isn't in square brackets is a gas.", "series": [{"series": "On fluorides and fluorinated surfaces, a metal atom takes 1 H in exchange for the surface's halide", "what_changes": "the surface", "here": "SnF₄(001)"}, {"series": "On SnF₄(001), one Sn atom takes 1 of an anionic ligand in exchange for the surface's halide", "what_changes": "the ligand", "here": "H"}, {"series": "On SnF₄(001), one Sn atom takes one H after another", "what_changes": "their number", "here": 1}], "method": {"slab": "The slab was cut from the crystal, at r²SCAN+rVV10's lattice, as a stoichiometric and nonpolar one whose ending the learned potential PET-MAD chose. Both its sides were relaxed in r²SCAN+rVV10 before its lowest atoms were held. For this record DFT relaxed all but the 40 held atoms of the slab's 150 (Sn₃₀F₁₂₀), in a periodic cell of 12.84 by 12.84 Å at 90° (1.65 nm²) that is 30 Å high.", "dft": "Plane-wave PAW DFT in our DFT code, with a cutoff of 570 eV (around which the plane waves fade out), the Γ point alone, Gaussian smearing of 0.02 eV and a dipole correction. Each gas is one molecule in a box, at the same cutoff. Structures were converged on r²SCAN+rVV10's own forces, to 0.03 eV/Å unless a doubt says otherwise, by our optimiser, in which a learned potential only chooses the next point. Each energy is then a single point with a search for lower electronic states, magnetic ones included. The values in HSE06-D3(BJ), rev-vdW-DF2, RPBE and ωB97M-V are such single points on r²SCAN+rVV10's structures, and not those methods' own minima or saddles. RPBE has no dispersion term, so can put a state that dispersion binds, as it does a large adsorbed molecule, far too high.", "search": "Each changed surface was searched with the potential PET-MAD-S 1.6, learned from r²SCAN without spin, with D3(BJ) added, in 144 to 480 relaxations from random starts, short hot dynamics, ligands placed anew and hops of anions. Only forms in which every ligand is whole and bonded to the reacting atom, and no other metal atom has moved by over 1.6 Å, were counted. Those counts include a deeper search, from new starts and with more moves of anions, for the surface without its Sn atom and 4 F. The vacancy was also searched without the limit on moves, which gained 0.1 eV at most. Molecules' shapes and spins were searched with the learned potential OrbMol-v2. DFT relaxed the lowest one or few of each, and its own lowest is given. A lower form may exist.", "crystal": "The bulk crystal is SnF₄ in the space group I4/mmm, relaxed in r²SCAN+rVV10, with a 6×6×7 mesh of k-points."}, "known_errors": ["This sort missed our check against the temperatures at which chlorosilanes and TiCl₄ begin to etch fluoride powders, which tests only an order. Over 17 cases, the energy of an atom's whole removal from one flat face in r²SCAN+rVV10 put 28 of 38 like pairs (74%) in the measured order, where the mark was 75% and chance gives 50%. Those cases rest on seven slabs, and no other ligand or sort of surface was tested.", "A search with twice the effort and another seed led DFT to a form of one of the changed surfaces over 0.1 eV lower in 11 of 46 repeated cases (by up to 1.33 eV). Those repeats were made without any deeper search. On halides, slabs with 1.5 to 2.1 times the atoms changed 12 cases' energies by 0.076 eV on average (2.1% of their mean size), and by at most 0.22. VASP, on the same structures and where it found the same total moments, changed 26 cases' energies by 0.035 eV on average (1.3% of their mean size), and by at most 0.18. A finer k-mesh changed 24 cases' energies by 0.007 eV on average (0.2% of their mean size), and by at most 0.08.", "With two or more ligands on the atom, one search alone can miss a far lower form. ", "Molecules and crystals passed our check of the changes between like cases, against measured or tabulated enthalpies, which include the vibrations that these energies lack. r²SCAN+rVV10's mean errors, with their shares of the enthalpies' mean size, were 0.17 eV (5%) for 19 sublimations of halides, 0.10 eV (9%) for 13 gaseous dimers and adducts, 0.31 eV (33%) for 9 gas reactions that each exchange two to four F for Cl (half of it from InF₃ alone) and 0.33 eV (35%) for 4 reactions that form gaseous acetylacetonates. In the first two groups its values mostly lie above the enthalpies. On r²SCAN+rVV10's structures the four shares were 4, 8, 50 and 52% in HSE06-D3(BJ); 11, 10, 39 and 46% in rev-vdW-DF2; 43, 42, 41 and 53% in RPBE; 4, 5, 35 and 24% in ωB97M-V.", "Energies are electronic ones, extrapolated to no smearing, with no zero-point, thermal or entropy terms and no spin–orbit coupling. They hold for this slab and coverage, and the slab's size wasn't varied for this case.", "These are differences between minima. No barrier was calculated, nor any decomposition of the ligands, and each gas is the one written molecule, though some would condense or form larger ones."], "values": [{"quantity": "energy to take up the last ligand from its acid", "definition": "[the starting surface] + H₂ → [the surface with 1 H on its Sn atom and 1 F fewer] + HF", "eV": {"r²SCAN+rVV10": 0.2, "HSE06-D3(BJ)": -0.06, "rev-vdW-DF2": 0.08, "RPBE": 0.04, "ωB97M-V": 0.02}, "agreement": "The 4 methods with dispersion disagree on the sign, and span 0.26 eV, or 130% of r²SCAN+rVV10's value. RPBE, without dispersion, has the same sign as r²SCAN+rVV10."}, {"quantity": "energy for the atom to leave with its ligands", "definition": "[the surface with 1 H on its Sn atom and 1 F fewer] → [the surface without its Sn atom and 4 F] + SnHF₃", "eV": {"r²SCAN+rVV10": 4.5, "HSE06-D3(BJ)": 4.04, "rev-vdW-DF2": 3.27, "RPBE": 1.47, "ωB97M-V": 4.27}, "agreement": "The 4 methods with dispersion agree on the sign, and span 1.23 eV, or 27% of r²SCAN+rVV10's value. RPBE, without dispersion, has the same sign as r²SCAN+rVV10."}, {"quantity": "energy for the atom to leave as its plain halide", "definition": "[the starting surface] → [the surface without its Sn atom and 4 F] + SnF₄", "eV": {"r²SCAN+rVV10": 4.56, "HSE06-D3(BJ)": 4.04, "rev-vdW-DF2": 3.28, "RPBE": 1.47, "ωB97M-V": 4.3}, "agreement": "The 4 methods with dispersion agree on the sign, and span 1.28 eV, or 28% of r²SCAN+rVV10's value. RPBE, without dispersion, has the same sign as r²SCAN+rVV10."}, {"quantity": "energy of the whole removal from this site", "definition": "[the starting surface] + H₂ → [the surface without its Sn atom and 4 F] + SnHF₃ + HF", "eV": {"r²SCAN+rVV10": 4.7, "HSE06-D3(BJ)": 3.98, "rev-vdW-DF2": 3.35, "RPBE": 1.51, "ωB97M-V": 4.29}, "agreement": "The 4 methods with dispersion agree on the sign, and span 1.35 eV, or 29% of r²SCAN+rVV10's value. RPBE, without dispersion, has the same sign as r²SCAN+rVV10."}, {"quantity": "energy of the whole removal from the bulk crystal", "definition": "[one Sn atom's share of the bulk crystal] + H₂ → SnHF₃ + HF", "eV": {"r²SCAN+rVV10": 2.26, "HSE06-D3(BJ)": 1.68, "rev-vdW-DF2": 1.54, "RPBE": 0.34, "ωB97M-V": 1.96}, "agreement": "The 4 methods with dispersion agree on the sign, and span 0.72 eV, or 32% of r²SCAN+rVV10's value. RPBE, without dispersion, has the same sign as r²SCAN+rVV10."}, {"quantity": "energy to take up the last ligand from another reagent", "definition": "[the starting surface] + SiH₄ → [the surface with 1 H on its Sn atom and 1 F fewer] + SiH₃F", "eV": {"r²SCAN+rVV10": -0.96, "HSE06-D3(BJ)": -1.06, "rev-vdW-DF2": -1.02, "RPBE": -0.93, "ωB97M-V": -1.08}, "agreement": "The 4 methods with dispersion agree on the sign, and span 0.12 eV, or 13% of r²SCAN+rVV10's value. RPBE, without dispersion, has the same sign as r²SCAN+rVV10."}, {"quantity": "energy of the whole removal from this site by that reagent", "definition": "[the starting surface] + SiH₄ → [the surface without its Sn atom and 4 F] + SnHF₃ + SiH₃F", "eV": {"r²SCAN+rVV10": 3.54, "HSE06-D3(BJ)": 2.98, "rev-vdW-DF2": 2.25, "RPBE": 0.54, "ωB97M-V": 3.19}, "agreement": "The 4 methods with dispersion agree on the sign, and span 1.29 eV, or 36% of r²SCAN+rVV10's value. RPBE, without dispersion, has the same sign as r²SCAN+rVV10."}], "notes": ["In the search for the surface with 1 H on its Sn atom and 1 F fewer, the learned potential met a form 0.70 eV below its own lowest, in which a ligand broke up or bonded to another atom than a metal's, and which DFT didn't calculate. That form was passed over, so the state may be metastable."], "states": {"about": "All of these are r²SCAN+rVV10's, unless a key names another method. An atom's number is its place in the cell, and a bonded neighbour is any atom within about 1.3 times the sum of the covalent radii. A slab's gap and edges are those of the whole thin slab at its k-points, surface states and underside included, so they aren't the material's own. Where a molecule has no bound empty level, its LUMO is a state of its box. The dipole is the whole cell's, and is positive where its positive end is on top. Numbers differ from state to state. Positions are those of the reacting atom, its ligands and their bonded neighbours, or of the atoms around a vacancy, with the vacuum along +z.", "each": [{"state": "the starting surface", "formula": "Sn₃₀F₁₂₀", "bonded_neighbours_Å": {"Sn13": "F79 1.87, F80 1.89, F78 2.03, F83 2.03, F117 2.03, F92 2.03"}, "bonds_that_tie_it_to_the_surface_Å": {"Sn13": [2.03, 2.03, 2.03, 2.03]}, "bader_charges_e": {"Sn13": 2.87}, "gap_eV": {"r²SCAN+rVV10": 4.47, "HSE06-D3(BJ)": 5.94}, "band_edges_from_the_vacuum_eV": {"r²SCAN+rVV10": {"highest_filled": -11.32, "lowest_empty": -6.85}, "HSE06-D3(BJ)": {"highest_filled": -12.55, "lowest_empty": -6.61}}, "dipole_e_Å": 0.0, "positions_Å": "Sn13 6.42 0.00 15.54; F78 7.06 1.93 15.56; F79 6.42 0.00 17.41; F80 6.42 0.00 13.65; F83 8.35 -0.64 15.56; F92 5.78 -1.93 15.56; F117 4.49 0.64 15.56"}, {"state": "the surface with 1 H on its Sn atom and 1 F fewer", "formula": "Sn₃₀HF₁₁₉", "other_starts_relaxed_by_dft_lie_higher_by_eV": [0.21], "bonded_neighbours_Å": {"Sn13": "H150 1.67, F79 1.89, F91 2.07, F82 2.07, F116 2.07, F78 2.07"}, "bonds_that_tie_it_to_the_surface_Å": {"Sn13": [2.07, 2.07, 2.07, 2.07]}, "ligands'_bonds_to_metal_atoms_Å": ["H: H150–Sn13 1.67"], "rise_from_its_starting_place_Å": 0.13, "bader_charges_e": {"Sn13": 2.5, "H150": -0.2}, "gap_eV": {"r²SCAN+rVV10": 4.49, "HSE06-D3(BJ)": 5.6}, "band_edges_from_the_vacuum_eV": {"r²SCAN+rVV10": {"highest_filled": -11.0, "lowest_empty": -6.5}, "HSE06-D3(BJ)": {"highest_filled": -11.85, "lowest_empty": -6.25}}, "dipole_e_Å": 0.3, "positions_Å": "Sn13 6.42 0.00 15.67; F78 7.08 1.97 15.57; F79 6.42 0.00 13.79; F82 8.39 -0.66 15.57; F91 5.77 -1.97 15.58; F116 4.45 0.65 15.58; H150 6.42 0.00 17.35"}, {"state": "H₂", "formula": "H₂", "bonded_neighbours_Å": {"H1": "H2 0.74"}, "bader_charges_e": {"H1": 0.0, "H2": 0.0}}, {"state": "HF", "formula": "HF", "bonded_neighbours_Å": {"H1": "F2 0.92"}, "bader_charges_e": {"H1": 0.72, "F2": -0.72}}, {"state": "the surface without its Sn atom and 4 F", "formula": "Sn₂₉F₁₁₆", "other_starts_relaxed_by_dft_lie_higher_by_eV": [0.0, 0.07, 0.16], "bonded_neighbours_Å": {"F82": "Sn4 1.90", "F78": "Sn21 1.90", "F77": "Sn10 1.86", "F79": "Sn20 1.90", "Sn21": "F113 1.88, F78 1.90, F114 1.92, F123 2.08, F112 2.10, F143 2.13", "Sn15": "F92 1.86, F93 1.88, F102 2.00, F124 2.01, F91 2.04", "Sn10": "F77 1.86, F70 1.88, F67 2.00, F68 2.01, F69 2.04", "Sn20": "F105 1.89, F79 1.90, F111 2.02, F75 2.03, F99 2.04, F110 2.04"}, "gap_eV": {"r²SCAN+rVV10": 3.42, "HSE06-D3(BJ)": 4.88}, "dipole_e_Å": 0.05, "positions_Å": "Sn10 7.72 16.62 15.20; Sn15 5.11 9.08 15.18; Sn20 5.14 15.41 11.73; Sn21 2.71 14.12 15.61; F77 7.22 15.30 16.40; F78 4.50 13.52 15.63; F79 5.30 15.49 13.62; F82 8.34 12.18 15.63"}, {"state": "SnHF₃", "formula": "SnHF₃", "bonded_neighbours_Å": {"Sn1": "H2 1.69, F3 1.90, F5 1.90, F4 1.90"}, "bader_charges_e": {"Sn1": 2.35, "H2": -0.23, "F3": -0.71, "F4": -0.71, "F5": -0.71}, "homo_lumo_gap_eV": {"r²SCAN+rVV10": 6.88, "HSE06-D3(BJ)": 8.06}, "positions_Å": "Sn1 8.31 7.72 8.32; H2 6.66 7.70 8.66; F3 9.34 6.58 9.43; F4 9.12 9.42 8.50; F5 8.74 7.17 6.55"}, {"state": "SnF₄", "formula": "SnF₄", "bonded_neighbours_Å": {"Sn1": "F5 1.88, F4 1.88, F2 1.88, F3 1.88"}, "bader_charges_e": {"Sn1": 2.72, "F5": -0.68}}, {"state": "SiH₄", "formula": "SiH₄", "bonded_neighbours_Å": {"Si1": "H2 1.48, H4 1.48, H3 1.48, H5 1.48"}, "bader_charges_e": {"Si1": 2.77, "H5": -0.69}}, {"state": "SiH₃F", "formula": "SiH₃F", "bonded_neighbours_Å": {"Si1": "H3 1.48, H2 1.48, H4 1.48, F5 1.60"}, "bader_charges_e": {"Si1": 2.96, "H4": -0.7, "F5": -0.87}}]}, "run_times": ["r²SCAN+rVV10 relaxation in our DFT code, with the learned potential PET-MAD choosing the steps, 12 runs (145 to 150 atoms): 55 to 190 s each on 16 vCPUs (AMD EPYC, Intel Xeon).", "r²SCAN+rVV10 single point in our DFT code, with a search for lower electronic states, 12 runs (145 to 150 atoms): 74 to 285 s each on 16 vCPUs (AMD EPYC, AMD EPYC 9755, Intel Xeon).", "search for low forms with the learned potential PET-MAD and D3(BJ), 5 runs (145 to 150 atoms): 1,707 to 8,498 s each on 16 vCPUs (AMD EPYC, Intel Xeon).", "search for low forms with the learned potential PET-MAD and D3(BJ) (150 atoms): 3,029 s on 32 vCPUs (AMD EPYC).", "rev-vdW-DF2 single point in our DFT code, with a search for lower electronic states, 4 runs (145 to 150 atoms): 54 to 71 s each on 16 vCPUs (AMD EPYC).", "RPBE single point in our DFT code, with a search for lower electronic states, 4 runs (145 to 150 atoms): 41 to 105 s each on 16 vCPUs (AMD EPYC, Intel Xeon 6975P-C).", "HSE06-D3(BJ) single point in our DFT code, with a search for lower electronic states, 2 runs (145 to 150 atoms): 19 to 20 s each on one H200.", "ωB97M-V single point in our DFT code, with a search for lower electronic states, 2 runs (145 to 150 atoms): 34 to 40 s each on one H200.", "HSE06-D3(BJ) single point in our DFT code, with a search for lower electronic states (150 atoms): 18 s on one H100.", "ωB97M-V single point in our DFT code, with a search for lower electronic states (150 atoms): 38 s on one H100.", "search for a molecule's low forms with the learned potential OrbMol-v2, 6 runs (2 to 5 atoms): 12 to 16 s each on 8 vCPUs (AMD EPYC, Intel Xeon).", "r²SCAN+rVV10 relaxation of a molecule in our DFT code, with the learned potential OrbMol-v2 choosing the steps, 6 runs (2 to 5 atoms): 10 to 86 s each on 16 vCPUs (AMD EPYC, Intel Xeon).", "r²SCAN+rVV10 single point of a molecule in our DFT code, with a search for lower electronic states, 6 runs (2 to 5 atoms): 32 to 86 s each on 8 vCPUs (AMD EPYC, Intel Xeon).", "rev-vdW-DF2 single point of a molecule in our DFT code, with a search for lower electronic states, 6 runs (2 to 5 atoms): 16 to 44 s each on 8 vCPUs (AMD EPYC, Intel Xeon).", "RPBE single point of a molecule in our DFT code, with a search for lower electronic states, 6 runs (2 to 5 atoms): 8 to 23 s each on 8 vCPUs (AMD EPYC, Intel Xeon).", "HSE06-D3(BJ) single point of a molecule in our DFT code, with a search for lower electronic states, 5 runs (2 to 5 atoms): 19 to 56 s each on 8 vCPUs (AMD EPYC, Intel Xeon).", "ωB97M-V single point of a molecule in our DFT code, with a search for lower electronic states, 5 runs (2 to 5 atoms): 66 to 215 s each on 8 vCPUs (AMD EPYC, Intel Xeon).", "HSE06-D3(BJ) single point of a molecule in our DFT code, with a search for lower electronic states (5 atoms): 10 s on one H200.", "ωB97M-V single point of a molecule in our DFT code, with a search for lower electronic states (5 atoms): 13 s on one H200.", "HSE06-D3(BJ) single point in our DFT code, with a search for lower electronic states (145 atoms): 587 s on 16 vCPUs (Intel Xeon 6975P-C).", "ωB97M-V single point in our DFT code, with a search for lower electronic states (145 atoms): 1,337 s on 16 vCPUs (AMD EPYC).", "r²SCAN+rVV10 single point of the bulk crystal in our DFT code, with a search for lower electronic states (5 atoms): 7 s on 16 vCPUs (AMD EPYC).", "rev-vdW-DF2 single point of the bulk crystal in our DFT code, with a search for lower electronic states (5 atoms): 5 s on 16 vCPUs (AMD EPYC).", "RPBE single point of the bulk crystal in our DFT code, with a search for lower electronic states (5 atoms): 6 s on 16 vCPUs (AMD EPYC).", "HSE06-D3(BJ) single point of the bulk crystal in our DFT code, with a search for lower electronic states (5 atoms): 16 s on one H200.", "ωB97M-V single point of the bulk crystal in our DFT code, with a search for lower electronic states (5 atoms): 18 s on one H100."]}